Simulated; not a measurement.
{"formula": "K2Pu3O8(SeO3)2", "space_group": "P-1", "property": "Bader charges", "method": {"name": "r²SCAN+U (U = 1 eV on Pu), with Bader's analysis of the density", "program": "our DFT code", "known_error": "In our tests on over 100 crystals, our DFT code's and VASP's mean charges of an element differed by 0.01 e in the median, and by about 0.3 e at most, in perchlorates, where our DFT code's match a calculation with all the electrons."}, "notes": ["Sites are numbered by element in the order of the structure's list, and are given only where an element's atoms differ by 0.05 e or more.", "A Bader charge is not an oxidation state: in a salt it's usually smaller, and in an alloy it also counts how the atoms share the space.", "Our own script averages the atoms' charges, and gives any maximum of the density on a bond between two like atoms of a non-metal or metalloid to those atoms.", "The values leave out spin–orbit coupling.", "The remaining notes are on the crystal's structure and ground state.", "r²SCAN+U can choose the wrong magnetic order, or give one to a crystal that really has none."], "caution": "The crystal's structure or ground state is in some doubt; see the notes after the results.", "structure": {"cell": {"a": 6.959, "b": 6.82, "c": 8.186, "alpha": 105.36, "beta": 101.18, "gamma": 101.89}, "sites": [["K", "2i", 0.2827, 0.6313, 0.1648], ["Pu", "1a", 0, 0, 0], ["Pu", "2i", 0.407, 0.8153, 0.7733], ["Se", "2i", 0.1549, 0.3128, 0.4386], ["O", "2i", 0.042, 0.7098, 0.734], ["O", "2i", 0.0655, 0.2209, 0.9255], ["O", "2i", 0.2854, 0.568, 0.483], ["O", "2i", 0.3118, 0.9626, 0.0151], ["O", "2i", 0.2748, 0.173, 0.308], ["O", "2i", 0.3796, 0.0226, 0.6878], ["O", "2i", 0.4295, 0.602, 0.8535]], "relaxed_in": "r²SCAN+U (U = 1 eV on Pu)", "starting_structure": "a guess, made by putting other elements into another crystal's structure, and relaxing or resizing it with learned potentials"}, "values": {"mean_charges_e": {"K": 0.9, "Pu": 2.76, "Se": 2.07, "O": -1.02}, "charges_of_unlike_sites_e": {"O1": -1.17, "O2": -0.85, "O3": -1.15, "O4": -1.12, "O5": -1.17, "O6": -0.82, "O7": -0.84}, "mean_basin_volumes_Å3": {"K": 20.1, "Pu": 14.0, "Se": 18.5, "O": 16.1}}, "ground_state": {"method": "r²SCAN+U", "program": "our DFT code", "energy_above_hull_meV_per_atom": 42, "magnetic_order": "ferromagnetic", "kind_of_order_is_decided_in_this_method": false}, "notes_on_the_results": {"notes": ["The basins leave out 2% of the cell, where the density is under 0.001 electrons per bohr³.", "The remaining notes are on the crystal's structure and ground state.", "The crystal's relaxation moved far from the starting structure.", "The ground state's moments on plutonium are the spins alone, without the orbital moments that spin–orbit coupling brings. The real moments on plutonium, and their order, may be quite different, or they may vanish.", "The magnetic order is undecided, since the lowest states are too close to rank with confidence."]}, "run_times": {"this_property": ["Our DFT code, r²SCAN+U single point with Bader charges (21 atoms, 128 k-points, spin-polarised): 2.3 min on 16 vCPUs (Intel Xeon)."]}}